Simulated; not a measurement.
{"formula": "Hf4NbRu5", "space_group": "P4/mmm", "property": "Bader charges", "method": {"name": "r²SCAN, with Bader's analysis of the density", "program": "our DFT code", "known_error": "In our tests on over 100 crystals, our DFT code's and VASP's mean charges of an element differed by 0.01 e in the median, and by about 0.3 e at most, in perchlorates, where our DFT code's match a calculation with all the electrons."}, "notes": ["Sites are numbered by element in the order of the structure's list, and are given only where an element's atoms differ by 0.05 e or more.", "A Bader charge is not an oxidation state: in a salt it's usually smaller, and in an alloy it also counts how the atoms share the space.", "Our own script averages the atoms' charges, and gives any maximum of the density on a bond between two like atoms of a non-metal or metalloid to those atoms.", "Electrons between the atoms, as in an electride, count as an atom's unless the density has a maximum there.", "The values leave out spin–orbit coupling."], "values": {"mean_charges_e": {"Hf": 1.57, "Nb": 1.14, "Ru": -1.49}, "charges_of_unlike_sites_e": {"Ru1": -1.58, "Ru2": -1.36, "Ru3": -1.57}, "mean_basin_volumes_Å3": {"Hf": 12.7, "Nb": 13.7, "Ru": 20.3}}, "structure": {"cell": {"a": 3.215, "c": 16.065}, "sites": [["Hf", "2g", 0, 0, 0.1981], ["Hf", "2g", 0, 0, 0.3993], ["Nb", "1a", 0, 0, 0], ["Ru", "1d", 0.5, 0.5, 0.5], ["Ru", "2h", 0.5, 0.5, 0.0973], ["Ru", "2h", 0.5, 0.5, 0.2983]], "relaxed_in": "r²SCAN", "starting_structure": "a calculated one from the Alexandria database"}, "ground_state": {"method": "r²SCAN", "program": "our DFT code", "energy_above_hull_meV_per_atom": 21, "magnetic_order": "none"}, "run_times": {"this_property": ["Our DFT code, r²SCAN single point with Bader charges (10 atoms, 512 k-points): 52 s on 4 vCPUs (Intel Xeon)."]}}